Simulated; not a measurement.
{"formula": "La2RuAg", "space_group": "Amm2", "property": "optical response and colour of a metal", "method": {"name": "r²SCAN", "program": "dft", "known_error": "In our tests on 21 metals, its reflectance near 633 nm missed the measured one by 4 percentage points in the median, but by 19 to 28 in copper, TiN and AuAl₂, and in an earlier test by 38 in VN."}, "notes": ["The spectrum is that of independent particles, without local fields or spin–orbit coupling. The free electrons' damping isn't calculated, but taken as 0.1 eV. The transitions between bands are smeared by 0.1 eV, and their lifetimes, which would smooth peaks and dips, are left out.", "A reflectance is a flat surface's at normal incidence, and the colour is that of its mirror reflection in daylight. They and ε are means over polarisations. The film is free-standing and has that mean ε, and the sunlight is AM1.5G. The sphere is far smaller than the wavelength, and a value for a range is a mean over photon energy.", "r²SCAN puts the filled d bands of Ag too high, so any transitions from them begin too low, in a true metal by some tenths of an eV. r²SCAN misplaces the f levels of La, so the transitions from or to them are unreliable.", "The lowest plasmon is taken as the first energy at which ε₁ rises through zero with an ε₂ under 2, or under 5 if that zero is sharp. The strongest peak of energy loss can lie far higher. Over 8 eV ε₁ often grazes zero, so the plasmon can be many eV wide, and another zero could have counted. Its energy hasn't been tested against measurement."], "structure": {"cell": {"a": 4.329, "b": 4.284, "c": 11.346}, "sites": [["La", "2a", 0, 0, 0], ["La", "2b", 0.5, 0, 0.2982], ["Ru", "2a", 0, 0, 0.7938], ["Ag", "2b", 0.5, 0, 0.5969]], "relaxed_in": "r²SCAN", "starting_structure": "a calculated one from the Alexandria database"}, "values": {"unscreened_plasma_energy_of_free_electrons_eV": 3.49, "least_unscreened_plasma_energy_over_polarisations_eV": 3.35, "polarisation_of_plasmon_and_onset": "none, as they are those of the mean ε", "lowest_plasmon_eV": 10.92, "interband_onset_eV": null, "reflectance_percent": {"450 nm": 52, "550 nm": 55, "633 nm": 56, "650 nm": 56}, "permittivity_at_633_nm": {"ε1": -1.8, "ε2": 20}, "interband_ε2": {"0.5 eV": 29, "0.75 eV": 41, "1 eV": 38, "1.25 eV": 34, "1.5 eV": 26, "2 eV": 19, "3 eV": 12, "5 eV": 5.2}, "plasmonic_quality_−ε1/ε2_at_633_nm": 0.09, "colour_CIELAB": {"L*": 79, "a*": 0, "b*": 3, "C*": 3}, "sunlight_absorbed_by_an_opaque_piece_percent": 43, "daylight_through_a_10_nm_film_percent": 25, "width_of_hyperbolic_range_eV": 0.0, "absorption_of_a_small_sphere_in_water_um2_per_um3": {"400 to 700 nm": 17, "700 to 1350 nm": 5.1}, "mean_interband_ε2_from_800_to_2500_nm": 35}, "ground_state": {"method": "r²SCAN", "program": "dft", "energy_above_hull_meV_per_atom": 31, "magnetic_order": "none"}, "notes_on_the_results": {"notes": ["The free electrons' plasma energy is 3.49 eV (3.6 along a, 3.3 along b and 3.6 along c). The mean ε₁ first rises through zero at 0.52 eV, but with an ε₂ of 37 that is too damped to count as a plasmon. The lowest zero that is sharp, or has little loss, is the plasmon at 10.92 eV.", "Up to 8 eV, the mean ε₂ of the transitions between bands has a local peak of 44 at 0.8 eV. It is already over 1 at 0.3 eV, the lowest energy that is looked at, so no onset is given. A clear window, in which it stays under 1 just above the plasmon, is looked for only where the plasmon lies under 5 eV.", "At 633 nm, by axis, ε is −0.06 + 19i along a, −6.6 + 21i along b and 1.3 + 21i along c. Depending on the polarisation, it reflects 53% along a, 61% along b and 54% along c, a contrast of 8 points.", "The absorption of a small sphere of it in water has no strong, clear peak between 0.5 and 5 eV, but rises to 92 μm² per μm³ by 5 eV. The sphere's plasmon needs ε₁ near −3.5 and a small ε₂.", "From 1.56 eV to 2.29 eV, ε₁ is negative for one polarisation and positive for another, and that is the widest of several such stretches. But to count as hyperbolic it has to be larger in size than ε₂ in both, and no such range is 0.05 eV wide. Within that stretch it comes nearest at 1.80 eV, where ε is 2.4 + 18i along a, −5.4 + 23i along b and 1.4 + 22i along c."]}, "run_times": {"this_property": ["r²SCAN single point with independent-particle optics (4 atoms, 560 k-points, 140-point k-mesh for the optics, 89 bands, k·p interpolation between the k-points): 63 s on 4 vCPUs (AMD EPYC)."]}}